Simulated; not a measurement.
{"formula": "NaAgCoBr4", "space_group": "I-4", "property": "refractive index and optical absorption", "method": {"name": "r²SCAN+U+rVV10 by independent particles, moved to HSE06's gap, without excitons, local fields, phonons or spin–orbit coupling", "program": "dft", "known_error": "We have no test on magnets, and in our tests on 54 other crystals with direct gaps over 1.2 eV, it missed the refractive index measured below the gap by 3% on average."}, "notes": ["In a magnet one shift for all transitions is crude, and those within an ion's own shell, which colour many such crystals, are missing.", "The onsets share the error of HSE06's gap. In our tests on 44 magnetic insulators of 3d metals, HSE06 missed the measured gap, mostly an edge of absorption, by 0.7 eV on average, and was usually too wide.", "Coordinates of k are in the reciprocal axes of the conventional cell.", "The remaining notes are on the crystal's structure and ground state.", "In our tests on five chlorides and bromides, the gap in r²SCAN with a U was up to 1.5 eV too narrow.", "r²SCAN+U+rVV10 can choose the wrong magnetic order, or give one to a crystal that really has none."], "caution": "The crystal's structure or ground state is in some doubt; see the notes after the results.", "values": {"refractive_index_at_long_wavelengths": 1.81, "electronic_permittivity": 3.27, "refractive_index_at_589_nm": 1.85, "refractive_index_at_589_nm_by_polarisation": {"across c": 1.88, "along c": 1.79}, "birefringence_at_long_wavelengths": 0.085, "birefringence_at_589_nm": 0.093, "abbe_number": 26, "onset_of_direct_absorption_at_1_per_μm_eV": 3.68, "onset_above_band_gap_eV": 0.1, "onset_of_direct_absorption_at_10_per_μm_eV": 4.38, "direct_absorption_at_589_nm_per_μm": 0, "efficiency_of_an_ideal_solar_cell_0.5_μm_thick_by_direct_absorption_percent": 0.6}, "structure": {"cell": {"a": 6.915, "c": 8.651}, "sites": [["Na", "2a", 0, 0, 0], ["Ag", "2b", 0, 0, 0.5], ["Co", "2c", 0, 0.5, 0.25], ["Br", "8g", 0.2233, 0.2604, 0.3538]], "relaxed_in": "r²SCAN+U+rVV10 (U = 2.3 eV on Co)", "starting_structure": "a calculated one from the Alexandria database"}, "ground_state": {"method": "r²SCAN+U+rVV10", "program": "dft", "energy_above_hull_meV_per_atom": 81, "magnetic_order": "ferromagnetic", "kind_of_order_is_decided_in_this_method": false}, "notes_on_the_results": {"notes": ["Every transition is moved up by 1.11 eV, which makes the least direct gap 3.66 eV, as in HSE06. The band gap in HSE06 is 3.57 eV, and without phonons nothing is absorbed between the two.", "The transition across r²SCAN+U+rVV10's least direct gap, at the zone-boundary point k = (0, 0, 1), is weak: its Kane energy 2|p|²/m is 0.22 eV, as a mean over polarisations (0.33 across c and 0.00 along c). That is summed over the 2 transitions within about 0.03 eV of the lowest. No transition at that point up to 3.0 eV higher has a mean Kane energy of 1 eV.", "The polarisations' onsets lie close together: their spread, from where one reaches 1 per μm to where all do, is 0.07 eV.", "Up to 11 eV, the mean ε₂, smoothed by 0.1 eV, has peaks of 2.6 at 6.6 eV and 5.4 at 9.5 eV.", "The remaining notes are on the crystal's structure and ground state.", "The crystal's relaxation moved far from the starting structure.", "The magnetic order is undecided, since the lowest states are too close to rank with confidence.", "The gap depends on the order: in r²SCAN+U+rVV10 and on the same k-points, another state, with opposed spins and no net moment, has a gap that is 0.06 eV wider."]}, "run_times": {"this_property": ["HSE06 single point with band energies (7 atoms, 45 k-points, bands at 4 k-points, spin-polarised): 57 s on 16 vCPUs (Intel Xeon).", "r²SCAN+U+rVV10 single point with independent-particle optics (7 atoms, 192 k-points, 80 bands, k·p interpolation between the k-points, spin-polarised): 2.5 min on 4 vCPUs (Intel Xeon).", "r²SCAN+U+rVV10 single point with independent-particle optics (7 atoms, 192 k-points, 1 k-point for the optics, 21 empty bands, spin-polarised): 2.8 min on 4 vCPUs (Intel Xeon).", "Together these used 36 vCPU-minutes."]}}